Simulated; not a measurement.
{"material": "Ga(010) on YOF(0001) (rhombohedral oxyfluoride structure)", "family": "metal films on oxides and halides", "design": {"metal": "Ga(010)", "substrate": "YOF(0001)"}, "interface": "Ga(010) on YOF(0001) (rhombohedral oxyfluoride structure)", "metal_structure": "α-gallium", "model": "A clean film on a clean face, at 0 K. It is strained to a common cell with at least six of its atoms to a layer, and never to a smaller one or a multiple of that, even where the two lattices match, so it usually meets the face at many different sites. The work of adhesion is the work to part them, or twice the metal's surface energy if that is less. The contact angle follows from it by the Young–Dupré equation.", "method": "r²SCAN+rVV10 with PAW at 450 eV, in the DFT code. The learned potential PET-MAD searched for the face's reconstruction and the film's placing, and DFT relaxed the lowest that it found, with the ceramic's lower half held and the film's outer layers rigid. There is no dipole correction. Each material's crystal and surface energy, and an insulator's band edges, were calculated once beforehand, and aren't among this design's timed runs.", "check_against_measurements": {"summary": "The work of adhesion was compared with published wetting, mostly read at second hand (Harding 1970, Ogino 1973, Li 1992, Gladkikh 2015, and others). Nearly all is of liquid drops, whose works were divided by 0.78, the median ratio of the liquids' measured tensions to the calculated surface energies. On 46 pairs, changes were 0.73 J/m² off, against 0.84 for predicting none, but changes of substrate alone were no better than predicting none, and Fe, Co and Ni on silica came out about 1 J/m² too low. So the least change is supported only for a change of metal. A single contact angle, fitted to all pairs, does better, at 0.60. Pairs that reacted in the laboratory were left out, though some are allowed here, such as Ti on MgO. The angle was not scored, and the height and the barrier are unchecked. Three pairs that were found later, on Y₂O₃ and BaTiO₃, were missed by 0.4 to 0.6 J/m², and leave those figures nearly as they are. Only 16 of the listed crystals were compared, so the rest are unchecked, as are films of Sb, Bi and compounds.", "properties": {"work of adhesion": {"bar": "missed, with an error in a change of 0.73 J/m² where at most 0.45 was allowed, and 73% of signs right where 80% were needed", "least_change_taken_as_resolved": "0.8 J/m²"}}, "failed": {"a work of adhesion's change between two substrates": "an error in a change of 0.68 J/m², against a bar of 0.45 and 0.60 for predicting no change"}}, "caution": "Some of these results are doubtful; see the notes after them.", "work_of_adhesion_J_per_m2": 0.32, "work_to_part_J_per_m2": 0.32, "work_to_part_before_sides_relax_J_per_m2": 0.53, "work_to_part_by_PET_MAD_J_per_m2": 0.25, "given_back_as_sides_relax_J_per_m2": {"film": 0.01, "ceramic": 0.2}, "contact_angle_degrees": 139, "metal_surface_energy_J_per_m2": 1.32, "ceramic_surface_energy_mean_of_both_faces_J_per_m2": 0.68, "first_layer_above_highest_ceramic_atom_angstrom": 2.11, "first_layer_to_nearest_ceramic_atom": {"Ga–F": {"least_angstrom": 2.03, "mean_angstrom": 3.0, "film_atoms": 6, "film_atoms_near_the_least": 1, "near_means_within_angstrom": 0.35}, "Ga–Y": {"least_angstrom": 3.37, "mean_angstrom": 3.89, "film_atoms": 6, "film_atoms_near_the_least": 3, "near_means_within_angstrom": 0.35}, "Ga–O": {"least_angstrom": 4.09, "mean_angstrom": 4.54, "film_atoms": 6, "film_atoms_near_the_least": 1, "near_means_within_angstrom": 0.35}}, "in_the_top_angstrom_of_a_cell_of_the_bare_face": "1 F", "area_angstrom2": 62.1, "film_principal_strains": [0.0363, -0.0034], "angle_as_laid_between_film_shortest_in_plane_bond_and_face_shortest_repeat_degrees": 12.0, "k_mesh": [4, 3, 1], "electron_barrier_with_HSE06_edges_eV": 3.02, "ceramic_HSE06_gap_on_its_mesh_eV": 6.66, "barrier_range_over_the_middle_atoms_eV": 0.22, "barrier_definition": "The bulk's HSE06 conduction edge, lined up on the electrostatic potential at the slab's middle atoms, less the slab's r²SCAN+rVV10 Fermi level. The range is the span of those atoms' line-ups. That span is between single sites of a thin, relaxed slab, and isn't the mean's error. In 173 test designs the innermost atoms alone moved the mean by at most about 0.25 eV.", "bulk_HSE06_and_r2SCAN_edges_seconds_on_16_CPUs": 13, "crystals": ["YOF is indexed in R-3m, with a = 3.786 Å, c = 18.834 Å, as DFT relaxed it. It started from the Crystallography Open Database's entry 2106385, which PET-MAD relaxed first.", "Ga is indexed in Cmce, with a = 4.461 Å, b = 7.564 Å, c = 4.491 Å, as DFT relaxed it."], "structure_relaxed_by_PET_MAD": {"cell_angstrom": [[5.679, 3.279, 0.0], [-1.893, 9.836, 0.0], [0.0, 0.0, 33.786]], "elements": ["F", "F", "F", "F", "F", "Y", "Y", "Y", "Y", "Y", "O", "O", "O", "O", "O", "O", "O", "O", "O", "O", "Y", "Y", "Y", "Y", "Y", "F", "F", "F", "F", "F", "F", "F", "F", "F", "F", "Y", "Y", "Y", "Y", "Y", "O", "O", "O", "O", "O", "O", "O", "O", "O", "O", "Y", "Y", "Y", "Y", "Y", "F", "F", "F", "F", "F", "Ga", "Ga", "Ga", "Ga", "Ga", "Ga", "Ga", "Ga", "Ga", "Ga", "Ga", "Ga", "Ga", "Ga", "Ga", "Ga", "Ga", "Ga", "Ga", "Ga", "Ga", "Ga", "Ga", "Ga", "Ga", "Ga", "Ga", "Ga", "Ga", "Ga", "Ga", "Ga", "Ga", "Ga", "Ga", "Ga"], "positions_angstrom": [[-0.001, 6.556, 5.5], [1.892, 9.835, 5.5], [3.785, 13.114, 5.5], [1.892, 3.278, 5.5], [3.785, 6.556, 5.5], [1.892, 7.649, 6.562], [3.786, 10.928, 6.562], [-0.0, 10.928, 6.562], [3.786, 4.37, 6.562], [-0.0, 4.37, 6.562], [3.785, 8.742, 7.126], [-0.001, 8.742, 7.126], [1.892, 12.021, 7.126], [-0.001, 2.185, 7.126], [1.892, 5.464, 7.126], [1.893, 7.65, 8.813], [3.786, 10.928, 8.813], [-0.0, 10.928, 8.813], [3.786, 4.371, 8.813], [-0.0, 4.371, 8.813], [3.786, 8.743, 9.375], [-0.0, 8.743, 9.375], [1.893, 12.021, 9.375], [-0.0, 2.185, 9.375], [1.893, 5.464, 9.375], [-0.0, 6.558, 10.426], [1.893, 9.836, 10.426], [0.0, 0.0, 10.426], [1.893, 3.279, 10.426], [3.786, 6.558, 10.426], [3.773, 8.746, 11.834], [-0.007, 8.762, 11.844], [3.799, 2.173, 11.84], [-0.007, 2.176, 11.833], [1.882, 5.458, 11.843], [-0.006, 6.539, 12.872], [1.89, 9.856, 12.857], [3.798, 13.108, 12.863], [1.877, 3.287, 12.873], [3.758, 6.537, 12.83], [1.862, 7.666, 13.423], [3.818, 10.91, 13.465], [-0.005, 10.974, 13.462], [3.787, 4.334, 13.43], [-0.04, 4.349, 13.424], [0.055, 6.481, 15.218], [1.883, 9.868, 15.124], [3.816, 13.102, 15.139], [1.858, 3.37, 15.223], [3.708, 6.504, 15.082], [1.876, 7.697, 15.659], [3.797, 10.927, 15.72], [0.01, 10.953, 15.717], [3.824, 4.338, 15.681], [-0.135, 4.292, 15.677], [3.693, 8.69, 16.668], [0.044, 8.737, 16.778], [1.911, 12.049, 16.769], [-0.069, 2.161, 16.738], [2.518, 5.778, 17.387], [3.624, 18.03, 18.973], [2.716, 14.039, 20.219], [4.987, 22.583, 19.519], [1.841, 20.084, 19.127], [6.324, 18.854, 19.357], [5.099, 14.611, 19.109], [3.274, 16.391, 21.046], [1.955, 11.564, 20.858], [4.335, 20.044, 20.648], [1.236, 17.874, 20.565], [5.802, 16.651, 20.58], [2.656, 22.08, 20.675], [1.49, 18.392, 23.079], [5.907, 17.299, 23.079], [4.645, 12.928, 23.079], [4.115, 19.288, 23.079], [2.853, 14.916, 23.079], [5.377, 23.66, 23.079], [0.859, 16.206, 24.504], [5.276, 15.113, 24.504], [2.121, 20.578, 24.504], [3.484, 17.102, 24.504], [2.222, 12.731, 24.504], [4.746, 21.474, 24.504], [3.698, 17.846, 26.861], [2.436, 13.474, 26.861], [4.96, 22.217, 26.861], [1.906, 19.835, 26.861], [6.323, 18.742, 26.861], [5.061, 14.37, 26.861], [3.067, 15.66, 28.286], [1.805, 11.288, 28.286], [4.329, 20.032, 28.286], [1.275, 17.649, 28.286], [5.692, 16.556, 28.286], [2.537, 22.02, 28.286]]}, "structure_relaxed_by_DFT": {"cell_angstrom": [[5.679, 3.279, 0.0], [-1.893, 9.836, 0.0], [0.0, 0.0, 33.786]], "elements": ["F", "F", "F", "F", "F", "Y", "Y", "Y", "Y", "Y", "O", "O", "O", "O", "O", "O", "O", "O", "O", "O", "Y", "Y", "Y", "Y", "Y", "F", "F", "F", "F", "F", "F", "F", "F", "F", "F", "Y", "Y", "Y", "Y", "Y", "O", "O", "O", "O", "O", "O", "O", "O", "O", "O", "Y", "Y", "Y", "Y", "Y", "F", "F", "F", "F", "F", "Ga", "Ga", "Ga", "Ga", "Ga", "Ga", "Ga", "Ga", "Ga", "Ga", "Ga", "Ga", "Ga", "Ga", "Ga", "Ga", "Ga", "Ga", "Ga", "Ga", "Ga", "Ga", "Ga", "Ga", "Ga", "Ga", "Ga", "Ga", "Ga", "Ga", "Ga", "Ga", "Ga", "Ga", "Ga", "Ga"], "positions_angstrom": [[-0.001, 6.556, 5.5], [1.892, 9.835, 5.5], [3.785, 13.114, 5.5], [1.892, 3.278, 5.5], [3.785, 6.556, 5.5], [1.892, 7.649, 6.562], [3.786, 10.928, 6.562], [-0.0, 10.928, 6.562], [3.786, 4.37, 6.562], [-0.0, 4.37, 6.562], [3.785, 8.742, 7.126], [-0.001, 8.742, 7.126], [1.892, 12.021, 7.126], [-0.001, 2.185, 7.126], [1.892, 5.464, 7.126], [1.893, 7.65, 8.813], [3.786, 10.928, 8.813], [-0.0, 10.928, 8.813], [3.786, 4.371, 8.813], [-0.0, 4.371, 8.813], [3.786, 8.743, 9.375], [-0.0, 8.743, 9.375], [1.893, 12.021, 9.375], [-0.0, 2.185, 9.375], [1.893, 5.464, 9.375], [0.0, 6.558, 10.426], [1.893, 9.836, 10.426], [0.0, 0.0, 10.426], [1.893, 3.279, 10.426], [3.786, 6.558, 10.426], [3.778, 8.75, 11.792], [-0.005, 8.762, 11.8], [3.8, 2.174, 11.798], [-0.0, 2.176, 11.79], [1.882, 5.458, 11.802], [0.0, 6.542, 12.857], [1.895, 9.858, 12.843], [3.805, 13.111, 12.846], [1.882, 3.292, 12.858], [3.76, 6.54, 12.81], [1.868, 7.672, 13.391], [3.821, 10.914, 13.436], [0.002, 10.974, 13.43], [3.793, 4.338, 13.394], [-0.038, 4.35, 13.39], [0.062, 6.483, 15.161], [1.886, 9.87, 15.081], [3.817, 13.11, 15.092], [1.863, 3.373, 15.165], [3.717, 6.512, 15.028], [1.882, 7.692, 15.639], [3.802, 10.93, 15.695], [0.015, 10.954, 15.692], [3.823, 4.347, 15.654], [-0.124, 4.3, 15.647], [3.709, 8.693, 16.579], [0.034, 8.742, 16.672], [1.917, 12.056, 16.673], [-0.067, 2.175, 16.647], [2.468, 5.764, 17.253], [3.651, 18.072, 18.952], [2.675, 14.072, 20.121], [5.029, 22.622, 19.54], [1.898, 20.057, 19.139], [6.316, 18.865, 19.286], [5.085, 14.565, 19.128], [3.284, 16.417, 21.026], [2.004, 11.643, 20.805], [4.371, 20.13, 20.609], [1.244, 17.841, 20.493], [5.774, 16.648, 20.485], [2.65, 22.103, 20.591], [1.508, 18.384, 23.013], [5.924, 17.291, 23.013], [4.662, 12.92, 23.013], [4.132, 19.28, 23.013], [2.87, 14.909, 23.013], [5.394, 23.652, 23.013], [0.876, 16.198, 24.438], [5.294, 15.106, 24.438], [2.138, 20.57, 24.438], [3.501, 17.094, 24.438], [2.239, 12.723, 24.438], [4.763, 21.466, 24.438], [3.716, 17.838, 26.795], [2.454, 13.466, 26.795], [4.978, 22.21, 26.795], [1.924, 19.827, 26.795], [6.341, 18.734, 26.795], [5.079, 14.362, 26.795], [3.085, 15.652, 28.219], [1.823, 11.28, 28.219], [4.347, 20.024, 28.219], [1.293, 17.641, 28.219], [5.71, 16.548, 28.219], [2.555, 22.013, 28.219]]}, "notes_on_the_results": {"warnings": ["The ceramic's top, from which the height is taken, is at its highest F, and 0.53 Å above the bare face's. Of the atoms in its outer 1 Å, 1 of 5 F has risen by 0.53 Å and 1 of 5 F has sunk by 0.13 Å. The rest have kept their heights within 0.1 Å.", "Ga(010) is a costly face of α-Ga (1.32 J/m², against 0.75 for (100) by the same method), so it overstates how strongly gallium can hold."]}, "run_times": ["search of a film's placings with PET-MAD (96 atoms): 91 s on 16 vCPUs (AMD EPYC).", "r²SCAN+rVV10 relaxation of a slab, 5 runs (36 to 96 atoms): 46 to 616 s each on 16 vCPUs (AMD EPYC, Intel Xeon).", "r²SCAN+rVV10 levels of a slab (96 atoms): 54 s on 16 vCPUs (AMD EPYC)."]}